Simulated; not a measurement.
{"formula": "MgNi2AsO6", "space_group": "P1", "property": "spontaneous polarisation and its reversal", "method": {"name": "r²SCAN+U (U = 2.4 eV on Ni), with a search for a non-polar structure from which the Berry phase could be followed, at 0 K", "program": "The DFT code, with our own scripts for that search", "known_error": "The error of these figures isn't known, since our tests against measurement counted no such run."}, "notes": ["Of six far references that were found, DFT was given only the two that a learned potential, PET-OMat, chose after relaxing each itself. No value here is the potential's.", "References were sought only in the cell of the crystal's magnetic order. An antipolar order that needs a larger cell wasn't tried, and could lie far lower, even below the crystal.", "The search can miss a real ferroelectric, as in our tests it did NaNO₂, which reverses by turning its groups.", "The remaining notes are on the crystal's structure and ground state.", "In our tests on oxides of divalent Mn or Ni, the gap in r²SCAN with a U was mostly too narrow, by up to 1.8 eV.", "r²SCAN+U can choose the wrong magnetic order, or give one to a crystal that really has none."], "caution": "Some of these results are doubtful; see the notes after them.", "structure": {"cell": {"a": 4.877, "b": 4.923, "c": 5.313, "alpha": 62.86, "beta": 89.86, "gamma": 61.36}, "sites": [["Mg", "1a", 0, 0, 0], ["Ni", "1a", 0.2855, 0.4315, 0.8617], ["Ni", "1a", 0.7953, 0.4058, 0.3982], ["As", "1a", 0.4813, 0.0283, 0.4575], ["O", "1a", 0.0995, 0.4917, 0.203], ["O", "1a", 0.2298, 0.9185, 0.6738], ["O", "1a", 0.4013, 0.9211, 0.191], ["O", "1a", 0.5911, 0.1984, 0.6601], ["O", "1a", 0.6886, 0.2201, 0.1991], ["O", "1a", 0.8517, 0.5664, 0.6527]], "relaxed_in": "r²SCAN+U (U = 2.4 eV on Ni)", "starting_structure": "a calculated one from the Alexandria database"}, "values": {"spontaneous_polarisation_μC_per_cm2": null, "switching_barrier_upper_bound_meV_per_atom": null, "polar_well_depth_upper_bound_meV_per_atom": null, "ideal_switching_field_upper_bound_MV_per_cm": null}, "ground_state": {"method": "r²SCAN+U", "program": "dft", "energy_above_hull_meV_per_atom": 47, "magnetic_order": "antiferromagnetic"}, "notes_on_the_results": {"notes": ["Those differ slightly, which adds to the error of any difference between the runs, and can by itself fail a check.", "This run failed a check, so its figures are only in these notes, as calculated, and aren't given as values. The non-polar structure that was found is so distant that, without a firm path to it, it says little of the polar well.", "No polarisation or barrier is given. The reference is a non-polar structure halfway to the reversed crystal, but its moments aren't the crystal's. Each atom is taken straight to a nearby place of its kind in the reversed copy, so routes on which a group turns far, and most on which layers slide, aren't tried.", "Relaxed with its symmetry held, the reference has space group P-1, and came out 225 meV per atom above the crystal.", "With its own axes and origin, it has a = 5.3 Å, b = 5.453 Å, c = 5.476 Å, alpha = 60.97°, beta = 64.51° and gamma = 66.03°, with Mg at 1a (0, 0, 0), Ni at 1e (0.5, 0.5, 0), Ni at 1f (0.5, 0, 0.5), As at 1h (0.5, 0.5, 0.5), O at 2i (0.2837, 0.7264, 0.736), O at 2i (0.2906, 0.2386, 0.7052) and O at 2i (0.2946, 0.6983, 0.2301).", "Another reference, in space group P-1, lies 335 meV per atom above the crystal. It gives no polarisation, since its moments aren't the crystal's.", "The search found only far references, which take a large shear, or a shift of over 1.2 Å for some atom or 0.56 Å as a root mean square. A real crystal may well not switch by so long a route.", "With a U this crystal's electrons have several states, which weren't searched again in the reference. That could therefore lie lower, so its energy, the well's depth and the field aren't given as values. Where a reference slides back into the crystal, it is relaxed again from a symmetric filling of the orbitals, which can leave it tens of meV per atom too high."]}, "run_times": {"this_property": ["The learned potential PET-OMat, screening of polarisation-switching paths (20 atoms, 6 paths): 34 s on 4 vCPUs (Intel Xeon).", "r²SCAN+U relaxation, 5 runs (20 atoms, spin-polarised): from 19 s (112 k-points, 8 steps) to 2.3 min (168 k-points, 8 steps) on 16 vCPUs, summing to 5.1 min.", "r²SCAN+U single point (20 atoms, 216 k-points, spin-polarised): 41 s on 16 vCPUs (Intel Xeon).", "r²SCAN+U single point (20 atoms, 168 k-points, spin-polarised): 17 min on 16 vCPUs (Intel Xeon).", "r²SCAN+U single point with band energies, 4 runs (20 atoms, spin-polarised): from 43 s (216 k-points, bands at 8 k-points) to 97 s (216 k-points, bands at 173 k-points) on 16 vCPUs (Intel Xeon), summing to 4.8 min.", "Together these used 7.4 vCPU-hours."]}}